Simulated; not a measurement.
{"formula": "BaY2ZnS5", "space_group": "I4/mcm", "property": "relaxed structure and formation energy", "method": {"name": "r²SCAN", "program": "dft", "known_error": "On compounds other than oxides and halides in our tests, it missed measured formation enthalpies by 0.06 eV per atom and volumes by 1.6% on average. Its competing phases and elements may have used any of our builds. Put on one zero, their energies agreed within 0.13 meV per atom in nine of ten, but about one magnetic run in fifty ended in another state."}, "notes": ["A learned potential took the relaxation's first steps, and DFT finished it. No distortion of lower symmetry was looked for, except any that an order of spins or orbitals brings, so the crystal may be unstable against one.", "The hull is built from a list of measured and predicted phases of these elements, in the same method. Most of those were relaxed by a learned potential and then loosely by DFT, which in a few left the potential's cell as it was.", "In our tests the cohesive energies of 22 transition metals missed by 0.4 eV per atom on average, and a compound carries its elements' errors in proportion.", "A label such as S1 counts that element's sites, in the structure's order.", "Our list of phases has no other structure of this formula, so none was compared.", "The gap in r²SCAN is typically 20 to 30% too narrow, by our tests."], "structure": {"cell": {"a": 7.705, "c": 13.502}, "sites": [["Ba", "4a", 0, 0, 0.25], ["Y", "8h", 0.1617, 0.6617, 0], ["Zn", "4b", 0, 0.5, 0.25], ["S", "4c", 0, 0, 0], ["S", "16l", 0.1486, 0.6486, 0.3694]], "relaxed_in": "r²SCAN", "before_relaxation": {"source": "a guess, made by putting other elements into another crystal's structure, and relaxing or resizing it with learned potentials", "space_group": "I4/mcm", "cell": {"a": 7.699, "c": 13.497}, "sites": [["Ba", "4a", 0, 0, 0.25], ["Y", "8h", 0.1624, 0.6624, 0], ["Zn", "4b", 0, 0.5, 0.25], ["S", "4c", 0, 0, 0], ["S", "16l", 0.1491, 0.6491, 0.3689]]}}, "values": {"formation_energy_eV_per_atom": -2.07, "energy_above_hull_meV_per_atom": 83, "cohesive_energy_eV_per_atom": 5.02, "band_gap_eV": 1.51, "gap_is_direct": true, "least_direct_gap_eV": 1.51, "density_g_per_cm3": 4.48, "volume_Å3_per_atom": 22.26, "magnetic_order": "none", "dimensions_of_bonding": 3, "is_polar": false, "nearest_neighbours_Å": {"Zn–S": 2.28, "Y–S": 2.72, "Ba–S": 3.35}, "neighbours": {"Ba": "10 S (8 at 3.35 and 2 at 3.38 Å)", "Y": "8 S (2 at 2.72, 2 at 2.89 and 4 at 2.97 Å) and 1 Y at 3.52 Å", "Zn": "4 S at 2.28 Å [ZnS₄ tetrahedron, angles 90 to 120°]", "S1": "4 Y at 2.89 Å and 2 Ba at 3.38 Å", "S2": "1 Zn at 2.28 Å, 3 Y (1 at 2.72 and 2 at 2.97 Å) and 2 Ba at 3.35 Å"}, "shortest_distances_of_other_pairs_Å": {"Y–Zn": 3.81, "Ba–Zn": 3.85}, "lowest_mixture_of_other_formulas": [{"formula": "BaY2S4", "space_group": "Pnma", "share_of_atoms": 0.778, "formation_energy_eV_per_atom": -2.488, "structure_is_from": "the Materials Project"}, {"formula": "ZnS", "space_group": "F-43m", "share_of_atoms": 0.222, "formation_energy_eV_per_atom": -0.982, "structure_is_from": "the Materials Project"}], "energy_above_that_mixture_meV_per_atom": 83}, "notes_on_the_results": {"notes": ["Through its 10 S, Ba shares faces with 8 Y, edges with 4 Ba and 4 Zn, and corners with 2 Ba and 8 Y. Through its 8 S, Y shares faces with 4 Ba and 5 Y, edges with 2 Zn, and corners with 4 Ba, 2 Y and 2 Zn. Through its 4 S, Zn shares edges with 4 Ba and 4 Y, and corners with 4 Y.", "The formation energy is relative to bcc Ba, hcp Y (ferromagnetic in r²SCAN, unlike the real metal; the moments lower that metal by about 40 meV per Y atom), hcp Zn and orthorhombic S₈.", "The relaxed crystal is itself among the listed phases, one built by analogy with a form of BaPr₂ZnS₅.", "No moments survive from a start with parallel spins.", "The band gap is direct, at the zone-boundary point k = (0, 0, 1). Here k is in the reciprocal axes of the conventional cell."]}, "run_times": {"relaxation_and_ground_state": ["The learned potential PET-MAD, first guess at the structure, which DFT may not use (18 atoms): 11 s on 4 vCPUs (AMD EPYC).", "r²SCAN single point, 2 runs (18 atoms): 16 s (3×3×3 k-mesh, spin-polarised) and 18 s (5×5×5 k-mesh) on 4 vCPUs (AMD EPYC).", "r²SCAN relaxation (18 atoms, 3×3×3 k-mesh, 4 steps): 16 s on 4 vCPUs (AMD EPYC).", "r²SCAN single point with band energies (18 atoms, 3×3×3 k-mesh, bands at 41 k-points): 8 s on 16 vCPUs (AMD EPYC).", "r²SCAN single point with band energies (18 atoms, 3×3×3 k-mesh, bands at 17 k-points): 14 s on 4 vCPUs (AMD EPYC).", "Together these used 7.1 vCPU-minutes."]}}